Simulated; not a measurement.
{"formula": "La3VN5", "space_group": "I4/mcm", "property": "electric field gradients and quadrupole couplings", "method": {"name": "r²SCAN", "program": "dft", "known_error": "In our tests on 74 crystals, none a known magnet or with a U, 83 quadrupole couplings lay typically 10% from the measured ones, but small ones can be far off, and in four salts with nearly degenerate d orbitals Fe's Mössbauer splittings were mostly 1.6 to 3 times too large."}, "notes": ["The gradients are for atoms at rest. Vzz is the tensor's principal value of largest size. A coupling is the size of eQVzz/h, for the isotope's tabulated quadrupole moment Q (Stone, IAEA, INDC(NDS)-0833, 2021). A site's number counts its element's sites in the structure's order.", "The gradients are those of the magnetic state, whose order, uneven filling of the orbitals or slight distortion can give a site a gradient or an asymmetry that the structure's symmetry forbids. Where it makes a site's atoms differ, the largest is given. An NQR line leaves out the hyperfine field of that order, which would split it.", "The remaining notes are on the crystal's structure and ground state.", "r²SCAN can give a metal moments that are too large, or that the real one lacks, and can choose the wrong order."], "values": {"sites": {"La1": {"Vzz_1e21_V_per_m2": -1.28, "asymmetry": 0.0, "isotope": "139La", "quadrupole_coupling_size_MHz": 6.39, "highest_NQR_line_MHz": 1.37}, "La2": {"Vzz_1e21_V_per_m2": 4.44, "asymmetry": 0.1, "isotope": "139La", "quadrupole_coupling_size_MHz": 22.1, "highest_NQR_line_MHz": 4.73}, "V": {"Vzz_1e21_V_per_m2": -2.79, "asymmetry": 0.0, "Vzz_axis": "along c", "isotope": "51V", "quadrupole_coupling_size_MHz": 3.51, "highest_NQR_line_MHz": 0.751}, "N1": {"Vzz_1e21_V_per_m2": -1.58, "asymmetry": 0.0, "isotope": "14N", "quadrupole_coupling_size_MHz": 0.782, "highest_NQR_line_MHz": 0.587}, "N2": {"Vzz_1e21_V_per_m2": -3.0, "asymmetry": 0.01, "isotope": "14N", "quadrupole_coupling_size_MHz": 1.48, "highest_NQR_line_MHz": 1.12}}}, "structure": {"cell": {"a": 6.893, "c": 11.396}, "sites": [["La", "4a", 0, 0, 0.25], ["La", "8h", 0.1745, 0.6745, 0], ["V", "4b", 0, 0.5, 0.25], ["N", "4c", 0, 0, 0], ["N", "16l", 0.1442, 0.6442, 0.3477]], "relaxed_in": "r²SCAN", "starting_structure": "a calculated one from the Alexandria database"}, "ground_state": {"method": "r²SCAN", "program": "dft", "energy_above_hull_meV_per_atom": 20, "magnetic_order": "ferromagnetic"}, "notes_on_the_results": {"notes": ["By Löwdin's projections, V's d orbitals hold 3.56 electrons, and dxy + dx²−y² − (dxz + dyz)/2 − dz² is −0.06, with z along the axis of Vzz. These counts move charge from anions to cations, so they compare only between sites with like neighbours, and to about 0.03 electron. A positive imbalance makes Vzz more positive, but uneven p orbitals, which aren't counted, often outweigh it.", "At La1, La2, N1 and N2, a coarser mesh of k-points may change the gradient by up to a quarter, or by 0.04 × 10²¹ V/m² where it is small."]}, "run_times": {"this_property": ["r²SCAN single point with electric field gradients, 2 runs (18 atoms, spin-polarised): 22 s (7×7×7 k-mesh) and 46 s (9×9×9 k-mesh) on 16 vCPUs (AMD EPYC).", "r²SCAN single point (18 atoms, 300 k-points, spin-polarised): 28 s on 16 vCPUs (AMD EPYC).", "Together these used 26 vCPU-minutes."]}}